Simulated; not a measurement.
{"formula": "RbMnSeCl6", "space_group": "P1", "property": "Bader charges", "method": {"name": "r²SCAN+U+rVV10 (U = 1.7 eV on Mn), with Bader's analysis of the density", "program": "our DFT code", "known_error": "In our tests on over 100 crystals, our DFT code's and VASP's mean charges of an element differed by 0.01 e in the median, and by about 0.3 e at most, in perchlorates, where our DFT code's match a calculation with all the electrons."}, "notes": ["Sites are numbered by element in the order of the structure's list, and are given only where an element's atoms differ by 0.05 e or more.", "A Bader charge is not an oxidation state: in a salt it's usually smaller, and in an alloy it also counts how the atoms share the space.", "Our own script averages the atoms' charges, and gives any maximum of the density on a bond between two like atoms of a non-metal or metalloid to those atoms.", "The remaining notes are on the crystal's structure and ground state.", "In our tests on five chlorides and bromides, the gap in r²SCAN with a U was up to 1.5 eV too narrow.", "r²SCAN+U+rVV10 can choose the wrong magnetic order, or give one to a crystal that really has none."], "caution": "The crystal's structure or ground state is in some doubt; see the notes after the results.", "structure": {"cell": {"a": 5.792, "b": 6.796, "c": 6.821, "alpha": 99.77, "beta": 90.56, "gamma": 102.97}, "sites": [["Rb", "1a", 0, 0, 0], ["Mn", "1a", 0.7956, 0.3853, 0.6931], ["Se", "1a", 0.7516, 0.7843, 0.4267], ["Cl", "1a", 0.5174, 0.1343, 0.7842], ["Cl", "1a", 0.4728, 0.8472, 0.2327], ["Cl", "1a", 0.5541, 0.4123, 0.4243], ["Cl", "1a", 0.9524, 0.4768, 1.008], ["Cl", "1a", 0.9987, 0.1276, 0.4931], ["Cl", "1a", 1.0811, 0.6503, 0.6137]], "relaxed_in": "r²SCAN+U+rVV10 (U = 1.7 eV on Mn)", "starting_structure": "a calculated one from the Alexandria database"}, "values": {"mean_charges_e": {"Rb": 0.88, "Mn": 1.56, "Se": 0.66, "Cl": -0.52}, "charges_of_unlike_sites_e": {"Cl1": -0.6, "Cl2": -0.41, "Cl3": -0.48, "Cl4": -0.59, "Cl5": -0.51, "Cl6": -0.52}, "mean_basin_volumes_Å3": {"Rb": 28.1, "Mn": 11.3, "Se": 23.0, "Cl": 31.0}}, "ground_state": {"method": "r²SCAN+U+rVV10", "program": "our DFT code", "energy_above_hull_meV_per_atom": 157, "magnetic_order": "ferromagnetic", "kind_of_order_is_decided_in_this_method": false}, "notes_on_the_results": {"notes": ["The basins leave out 4% of the cell, where the density is under 0.001 electrons per bohr³.", "The remaining notes are on the crystal's structure and ground state.", "The crystal's relaxation moved far from the starting structure.", "The magnetic order is undecided, since the lowest states are too close to rank with confidence."]}, "run_times": {"this_property": ["Our DFT code, r²SCAN+U+rVV10 single point with Bader charges (9 atoms, 180 k-points, spin-polarised): 60 s on 16 vCPUs (Intel Xeon)."]}}